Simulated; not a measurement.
{"formula": "Y3FeIn3Ge2", "space_group": "P-62m", "property": "Bader charges", "method": {"name": "r²SCAN, with Bader's analysis of the density", "program": "our DFT code", "known_error": "In our tests on over 100 crystals, our DFT code's and VASP's mean charges of an element differed by 0.01 e in the median, and by about 0.3 e at most, in perchlorates, where our DFT code's match a calculation with all the electrons."}, "notes": ["A Bader charge is not an oxidation state: in a salt it's usually smaller, and in an alloy it also counts how the atoms share the space.", "Our own script averages the atoms' charges, and gives any maximum of the density on a bond between two like atoms of a non-metal or metalloid to those atoms.", "Electrons between the atoms, as in an electride, count as an atom's unless the density has a maximum there.", "The remaining notes are on the crystal's structure and ground state.", "r²SCAN puts the magnetic metals Cr, Fe and Co too low in energy beside many of their compounds, so one that has been made can seem unstable, most of all where that element is among its competing phases.", "r²SCAN can give a metal moments that are too large, or that the real one lacks, and can choose the wrong order."], "values": {"mean_charges_e": {"Y": 1.59, "Fe": -0.64, "In": -0.31, "Ge": -1.61}, "mean_basin_volumes_Å3": {"Y": 16.8, "Fe": 18.3, "In": 23.9, "Ge": 28.6}}, "structure": {"cell": {"a": 7.337, "c": 4.237}, "sites": [["Y", "3f", 0.406, 0, 0], ["Fe", "1a", 0, 0, 0], ["In", "3g", 0.7604, 0, 0.5], ["Ge", "2d", "1/3", "2/3", 0.5]], "relaxed_in": "r²SCAN", "starting_structure": "a calculated one from the Alexandria database"}, "ground_state": {"method": "r²SCAN", "program": "our DFT code", "energy_above_hull_meV_per_atom": 70, "magnetic_order": "antiferromagnetic"}, "run_times": {"this_property": ["Our DFT code, r²SCAN single point with Bader charges (18 atoms, 294 k-points, spin-polarised): 1.7 min on 16 vCPUs (AMD EPYC)."]}}